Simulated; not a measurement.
{"material": "PbHf₀.₂₅Sn₀.₇₅O₃/PbSnO₃ on PbHf₀.₂₅Sn₀.₇₅O₃(001)", "family": "junctions of perovskite oxides", "design": {"substrate": "PbHf0.25Sn0.75O3", "face": "001", "first": "PbHf0.25Sn0.75O3", "second": "PbSnO3"}, "junction": "PbHf₀.₂₅Sn₀.₇₅O₃/PbSnO₃ on PbHf₀.₂₅Sn₀.₇₅O₃(001)", "structure": "perovskite", "substrate": "PbHf₀.₂₅Sn₀.₇₅O₃", "face": "(001)", "method": {"program": "dft", "version": "0.2.0 for most permittivities and relaxations of superlattices", "settings": "PAW at 520 eV. Each layer is relaxed in r²SCAN as a strained bulk crystal. Its band edges are those of a dielectric-dependent hybrid, which is PBE0 with its share of exact exchange set once to the inverse of the layer's electronic permittivity in r²SCAN. r²SCAN adds the shifts from a finer k-mesh and from spin–orbit coupling. The potentials at the atoms of an r²SCAN superlattice line up the two layers, whose middles are held while the interfaces relax, and the barriers are the mean of its two interfaces'."}, "check_against_measurements": {"summary": "The barrier for holes was compared with five measured junctions (Schafranek et al., 2011; Treske et al., 2015; Baniecki et al., 2017; Kim et al., 2019; Hoffmann et al., 2026), which are too few for a verdict. Two of the five are photoemission values that their authors think 0.3 and 0.4 eV too small, and two more junctions were left out since laboratories disagree. Its mean error was 0.58 eV in a value, more than the measured values' mean size of 0.34 eV, and 0.43 eV in a change between two junctions, which beats predicting no change (0.73 eV) only through one of the five. Two barriers calculated as 1.1 eV were measured as 0.16 and 0.30 eV, and one calculated as −0.54 eV as 0.15 eV. HSE06, which hadn't been chosen beforehand, did better on the same five, with 0.37 eV in a value and 0.16 eV in a change. The barrier for electrons did worse than predicting no change, with a mean error of 1.2 eV on six junctions, whose values were derived from valence offsets and gaps, or from tunnelling fits that their authors call underestimates (Kim et al., 2017 and 2019; Cho et al., 2021). Alloys and the gaps are unchecked.", "properties": {"barrier for holes": {"bar": "missed, with too few cases, an error in a change of 0.43 eV, against a bar of 0.35 and 0.73 for predicting no change, and an error in a value of 0.58 eV, against a bar of 0.17", "least_change_taken_as_resolved": "0.75 eV"}}, "failed": {"barrier for electrons": "an error in a change of 0.83 eV, against a bar of 0.13 and 0.27 for predicting no change"}}, "warnings": "An alloy is one small ordered cell, the interfaces are undoped, and the atoms don't vibrate. Whether a layer could be grown, or would relax its strain, separate or take another structure, is untested. Each bulk layer keeps a centre of inversion, so a ferroelectric is calculated unpolarised. The superlattice's free planes can polarise. In five junctions with a titanate, barring their moves in the plane changed the r²SCAN line-up by up to 0.05 eV. Relaxed in the DFT code's r²SCAN, eleven alloys' lattice constants lay from 0.1% below to 0.8% above the interpolated ones, so an alloy's strains can be out by that much. Two B cations in equal amounts are in rock-salt order, whose gap may be far from a random alloy's. The layers share an AO plane at one interface and a BO₂ plane at the other, and the barriers are the mean of the two. Those planes leave no charge even where the cations' valences differ, so any electron gas is left out.", "definitions": "The barrier for electrons is the second layer's conduction edge less the first's, and that for holes is the first's valence edge less the second's. Of the four methods, the last is the result, and the only one that the check against measurements speaks of. The substrate only sets the lattice in the plane. Strain is positive under tension, against a lattice that in an alloy is interpolated linearly between calculated ones.", "barriers_from_the_first_layer_into_the_second_eV": {"r²SCAN": {"electrons": -0.943, "holes": 0.011}, "HSE06": {"electrons": -0.991, "holes": 0.034}, "dielectric-dependent hybrid": {"electrons": -0.995, "holes": 0.025}, "that hybrid with spin–orbit coupling": {"electrons": -0.805, "holes": 0.024}}, "calculated_alignment": "between straddling and staggered, as one barrier is under 0.1 eV", "layers": [{"material": "PbHf₀.₂₅Sn₀.₇₅O₃", "is_an_ordered_model_of_an_alloy": true, "strains_along_the_cell_vectors_in_the_plane_percent": [0.0, 0.0], "principal_strains_in_the_plane_percent": [0.0, 0.0], "strain_along_the_growth_percent": -0.19, "mean_bonds_A": {"Hf–O": 2.078, "Sn–O": 2.067}, "mean_B_O_B_angles_degrees": {"in the plane": 160.8, "across the plane": 159.9}, "electronic_permittivity_r2scan": 5.59, "share_of_exact_exchange": 0.179, "orbitals_of_the_edges_r2scan": {"valence": {"O 2p": 0.767, "Pb 6s": 0.221}, "conduction": {"O 2s": 0.153, "O 2p": 0.241, "Hf 6s": 0.005, "Hf 5d": 0.019, "Sn 5s": 0.308, "Pb 6s": 0.018, "Pb 6p": 0.255}}, "gap_eV": {"r²SCAN": 3.132, "HSE06": 3.845, "dielectric-dependent hybrid": 4.002, "that hybrid with spin–orbit coupling": 3.796}, "structure_before_relaxing_A": {"symbols": ["O", "O", "O", "O", "O", "O", "O", "O", "O", "O", "O", "O", "Hf", "Sn", "Sn", "Sn", "Pb", "Pb", "Pb", "Pb"], "cell": [[5.773, 0.0, 0.0], [0.0, 5.773, 0.0], [0.0, 0.0, 8.164]], "positions": [[1.298925, 1.587575, -0.204106], [4.185425, 1.298925, 0.204106], [1.587575, 4.474075, -0.204106], [4.474075, 4.185425, 0.204106], [0.288641, 0.0, 2.041], [2.597859, 2.8865, 2.041], [1.298925, 1.587575, 4.286106], [4.185425, 1.298925, 3.877894], [1.587575, 4.474075, 4.286106], [4.474075, 4.185425, 3.877894], [-0.288641, 0.0, 6.123], [3.175141, 2.8865, 6.123], [0.0, 0.0, 0.0], [2.8865, 2.8865, 0.0], [0.0, 0.0, 4.082], [2.8865, 2.8865, 4.082], [2.8865, 0.0, 2.041], [0.0, 2.8865, 2.041], [2.8865, 0.0, 6.123], [0.0, 2.8865, 6.123]]}, "structure_after_relaxing_A": {"symbols": ["O", "O", "O", "O", "O", "O", "O", "O", "O", "O", "O", "O", "Hf", "Sn", "Sn", "Sn", "Pb", "Pb", "Pb", "Pb"], "cell": [[5.773, 0.0, 0.0], [0.0, 5.773, 0.0], [-0.001557, 0.022695, 8.148614]], "positions": [[1.331125, 1.590728, 7.88663], [4.198123, 1.329115, 0.265422], [1.573321, 4.46658, 7.883193], [4.440318, 4.204967, 0.261984], [0.333475, 0.023279, 2.055422], [2.502847, 2.946049, 2.050385], [1.272109, 1.62582, 4.35693], [4.154251, 1.285309, 3.781767], [1.617192, 4.510386, 4.366847], [4.499334, 4.169874, 3.791684], [5.437968, -0.000584, 6.093193], [3.268596, 2.849645, 6.098229], [-0.0, 0.0, -0.0], [2.8865, 2.8865, 0.0], [-0.000778, 0.011347, 4.074307], [2.885722, 2.897847, 4.074307], [2.930627, -0.07507, 2.041879], [-0.036187, 2.828828, 2.045858], [2.840816, 0.097765, 6.106735], [0.03463, 2.966867, 6.102757]]}}, {"material": "PbSnO₃", "is_an_ordered_model_of_an_alloy": false, "strains_along_the_cell_vectors_in_the_plane_percent": [0.24, 0.24], "principal_strains_in_the_plane_percent": [0.24, 0.24], "strain_along_the_growth_percent": -0.53, "mean_bonds_A": {"Sn–O": 2.067}, "mean_B_O_B_angles_degrees": {"in the plane": 160.8, "across the plane": 158.8}, "electronic_permittivity_r2scan": 5.58, "share_of_exact_exchange": 0.179, "orbitals_of_the_edges_r2scan": {"valence": {"O 2p": 0.798, "Pb 6s": 0.189, "Pb 6p": 0.006}, "conduction": {"O 2s": 0.125, "O 2p": 0.266, "Sn 5s": 0.559, "Pb 6s": 0.045}}, "gap_eV": {"r²SCAN": 2.2, "HSE06": 2.888, "dielectric-dependent hybrid": 3.031, "that hybrid with spin–orbit coupling": 3.014}, "structure_before_relaxing_A": {"symbols": ["O", "O", "O", "O", "O", "O", "O", "O", "O", "O", "O", "O", "Sn", "Sn", "Sn", "Sn", "Pb", "Pb", "Pb", "Pb"], "cell": [[5.773, 0.0, 0.0], [0.0, 5.773, 0.0], [0.0, 0.0, 8.132144]], "positions": [[1.298925, 1.587575, -0.203315], [4.185425, 1.298925, 0.203315], [1.587575, 4.474075, -0.203315], [4.474075, 4.185425, 0.203315], [0.288634, 0.0, 2.033036], [2.597866, 2.8865, 2.033036], [1.298925, 1.587575, 4.269387], [4.185425, 1.298925, 3.862757], [1.587575, 4.474075, 4.269387], [4.474075, 4.185425, 3.862757], [-0.288634, 0.0, 6.099108], [3.175134, 2.8865, 6.099108], [0.0, 0.0, 0.0], [2.8865, 2.8865, 0.0], [0.0, 0.0, 4.066072], [2.8865, 2.8865, 4.066072], [2.8865, 0.0, 2.033036], [0.0, 2.8865, 2.033036], [2.8865, 0.0, 6.099108], [0.0, 2.8865, 6.099108]]}, "structure_after_relaxing_A": {"symbols": ["O", "O", "O", "O", "O", "O", "O", "O", "O", "O", "O", "O", "Sn", "Sn", "Sn", "Sn", "Pb", "Pb", "Pb", "Pb"], "cell": [[5.773, 0.0, 0.0], [0.0, 5.773, 0.0], [0.0, 0.0, 8.100488]], "positions": [[1.335908, 1.548665, 7.790417], [4.222408, 1.337835, 0.310072], [1.550592, 4.435165, 7.790417], [4.437092, 4.224335, 0.310072], [0.378614, 0.025091, 2.025122], [2.507886, 2.911591, 2.025122], [1.335908, 1.548665, 4.360316], [4.222408, 1.337835, 3.740172], [1.550592, 4.435165, 4.360316], [4.437092, 4.224335, 3.740172], [5.394386, -0.025091, 6.075366], [3.265114, 2.861409, 6.075366], [-0.0, -0.0, -0.0], [2.8865, 2.8865, -0.0], [0.0, -0.0, 4.050244], [2.8865, 2.8865, 4.050244], [2.951638, -0.057001, 2.025122], [-0.065138, 2.829499, 2.025122], [2.821362, 0.057001, 6.075366], [0.065138, 2.943501, 6.075366]]}}], "superlattice": {"thicknesses_A": {"PbHf₀.₂₅Sn₀.₇₅O₃": 22.4, "PbSnO₃": 26.3}, "atoms_held": [1, 3, 6, 8, 11, 14, 17, 20, 23, 26, 29, 31, 34, 36, 39, 42, 45, 48, 51, 53, 56, 59, 63, 66, 70, 73, 76, 79, 82, 85, 89, 92, 95, 98, 102, 105, 108, 111, 115, 118], "structure_before_relaxing_A": {"symbols": ["O", "O", "O", "O", "O", "O", "O", "O", "O", "O", "O", "O", "O", "O", "O", "O", "O", "O", "O", "O", "O", "O", "O", "O", "O", "O", "O", "O", "O", "O", "O", "O", "O", "Hf", "Hf", "Hf", "Sn", "Sn", "Sn", "Sn", "Sn", "Sn", "Sn", "Sn", "Pb", "Pb", "Pb", "Pb", "Pb", "Pb", "Pb", "Pb", "Pb", "Pb", "Pb", "O", "O", "O", "O", "O", "O", "O", "O", "O", "O", "O", "O", "O", "O", "O", "O", "O", "O", "O", "O", "O", "O", "O", "O", "O", "O", "O", "O", "O", "O", "O", "O", "O", "O", "O", "O", "O", "O", "O", "Sn", "Sn", "Sn", "Sn", "Sn", "Sn", "Sn", "Sn", "Sn", "Sn", "Sn", "Sn", "Sn", "Pb", "Pb", "Pb", "Pb", "Pb", "Pb", "Pb", "Pb", "Pb", "Pb", "Pb", "Pb", "Pb"], "cell": [[5.773, 0.0, 0.0], [0.0, 5.773, 0.0], [-0.004282, 0.062411, 48.735274]], "positions": [[1.3284, 1.630444, 48.47329], [1.331125, 1.590728, 7.88663], [1.329568, 1.613423, 16.035244], [4.196566, 1.35181, 8.414036], [4.195009, 1.374505, 16.56265], [1.570596, 4.506296, 48.469853], [1.573321, 4.46658, 7.883193], [1.571764, 4.489275, 16.031807], [4.438761, 4.227662, 8.410598], [4.437204, 4.250357, 16.559212], [0.333475, 0.023279, 2.055422], [0.331918, 0.045974, 10.204036], [0.330361, 0.068669, 18.35265], [2.502847, 2.946049, 2.050385], [2.50129, 2.968744, 10.198999], [2.499733, 2.991439, 18.347613], [1.272109, 1.62582, 4.35693], [1.270552, 1.648515, 12.505544], [1.268995, 1.67121, 20.654158], [4.154251, 1.285309, 3.781767], [4.152694, 1.308004, 11.930381], [4.151137, 1.330699, 20.078995], [1.617192, 4.510386, 4.366847], [1.615635, 4.533081, 12.515461], [1.614078, 4.555776, 20.664075], [4.499334, 4.169874, 3.791684], [4.497777, 4.192569, 11.940298], [4.49622, 4.215264, 20.088912], [5.437968, 5.772416, 6.093193], [5.436411, 0.022111, 14.241807], [3.268596, 2.849645, 6.098229], [3.267039, 2.87234, 14.246843], [3.265482, 2.895035, 22.395457], [-0.0, 0.0, -0.0], [5.771443, 0.022695, 8.148614], [5.769886, 0.04539, 16.297228], [2.884943, 2.909195, 8.148614], [2.883386, 2.93189, 16.297228], [5.772222, 0.011347, 4.074307], [5.770665, 0.034042, 12.222921], [5.769108, 0.056737, 20.371535], [2.885722, 2.897847, 4.074307], [2.884165, 2.920542, 12.222921], [2.882608, 2.943237, 20.371535], [2.930627, 5.69793, 2.041879], [2.92907, 5.720625, 10.190493], [2.927513, 5.74332, 18.339107], [5.736813, 2.828828, 2.045858], [5.735256, 2.851523, 10.194472], [5.733699, 2.874218, 18.343086], [2.840816, 0.097765, 6.106735], [2.839259, 0.12046, 14.255349], [0.03463, 2.966867, 6.102757], [0.033073, 2.989562, 14.251371], [0.031516, 3.012257, 22.399985], [1.331626, 1.611076, 24.123739], [1.331626, 1.611076, 32.224227], [1.331626, 1.611076, 40.324715], [4.218126, 1.400246, 24.743882], [4.218126, 1.400246, 32.84437], [4.218126, 1.400246, 40.944858], [4.222408, 1.337835, 0.310072], [1.54631, 4.497576, 24.123739], [1.54631, 4.497576, 32.224227], [1.54631, 4.497576, 40.324715], [4.43281, 4.286746, 24.743882], [4.43281, 4.286746, 32.84437], [4.43281, 4.286746, 40.944858], [4.437092, 4.224335, 0.310072], [0.374332, 0.087502, 26.458932], [0.374332, 0.087502, 34.55942], [0.374332, 0.087502, 42.659908], [2.503604, 2.974002, 26.458932], [2.503604, 2.974002, 34.55942], [2.503604, 2.974002, 42.659908], [1.331626, 1.611076, 28.794126], [1.331626, 1.611076, 36.894614], [1.331626, 1.611076, 44.995102], [4.218126, 1.400246, 28.173982], [4.218126, 1.400246, 36.27447], [4.218126, 1.400246, 44.374958], [1.54631, 4.497576, 28.794126], [1.54631, 4.497576, 36.894614], [1.54631, 4.497576, 44.995102], [4.43281, 4.286746, 28.173982], [4.43281, 4.286746, 36.27447], [4.43281, 4.286746, 44.374958], [5.390104, 0.03732, 22.408688], [5.390104, 5.81032, 30.509176], [5.390104, 5.81032, 38.609664], [5.390104, 5.81032, 46.710152], [3.260832, 2.92382, 30.509176], [3.260832, 2.92382, 38.609664], [3.260832, 2.92382, 46.710152], [5.768718, 0.062411, 24.43381], [5.768718, 0.062411, 32.534298], [5.768718, 0.062411, 40.634786], [2.882218, 2.948911, 24.43381], [2.882218, 2.948911, 32.534298], [2.882218, 2.948911, 40.634786], [2.8865, 2.8865, -0.0], [5.768718, 0.062411, 28.484054], [5.768718, 0.062411, 36.584542], [5.768718, 0.062411, 44.68503], [2.882218, 2.948911, 28.484054], [2.882218, 2.948911, 36.584542], [2.882218, 2.948911, 44.68503], [2.947356, 5.77841, 26.458932], [2.947356, 5.77841, 34.55942], [2.947356, 5.77841, 42.659908], [5.70358, 2.89191, 26.458932], [5.70358, 2.89191, 34.55942], [5.70358, 2.89191, 42.659908], [2.81708, 0.119412, 22.408688], [2.81708, 0.119412, 30.509176], [2.81708, 0.119412, 38.609664], [2.81708, 0.119412, 46.710152], [0.060856, 3.005912, 30.509176], [0.060856, 3.005912, 38.609664], [0.060856, 3.005912, 46.710152]]}, "structure_after_relaxing_A": {"symbols": ["O", "O", "O", "O", "O", "O", "O", "O", "O", "O", "O", "O", "O", "O", "O", "O", "O", "O", "O", "O", "O", "O", "O", "O", "O", "O", "O", "O", "O", "O", "O", "O", "O", "Hf", "Hf", "Hf", "Sn", "Sn", "Sn", "Sn", "Sn", "Sn", "Sn", "Sn", "Pb", "Pb", "Pb", "Pb", "Pb", "Pb", "Pb", "Pb", "Pb", "Pb", "Pb", "O", "O", "O", "O", "O", "O", "O", "O", "O", "O", "O", "O", "O", "O", "O", "O", "O", "O", "O", "O", "O", "O", "O", "O", "O", "O", "O", "O", "O", "O", "O", "O", "O", "O", "O", "O", "O", "O", "O", "Sn", "Sn", "Sn", "Sn", "Sn", "Sn", "Sn", "Sn", "Sn", "Sn", "Sn", "Sn", "Sn", "Pb", "Pb", "Pb", "Pb", "Pb", "Pb", "Pb", "Pb", "Pb", "Pb", "Pb", "Pb", "Pb"], "cell": [[5.773, 0.0, 0.0], [0.0, 5.773, 0.0], [-0.004282, 0.062411, 48.735274]], "positions": [[1.328926, 1.631161, 48.48224], [1.331125, 1.590728, 7.88663], [1.328226, 1.614725, 16.034388], [4.196566, 1.35181, 8.414036], [4.194303, 1.375194, 16.562291], [1.55987, 4.505976, 48.479418], [1.573321, 4.46658, 7.883193], [1.572243, 4.491052, 16.034776], [4.438761, 4.227662, 8.410598], [4.43611, 4.251096, 16.560048], [0.329812, 0.025943, 2.064386], [0.331918, 0.045974, 10.204036], [0.326915, 0.071425, 18.354555], [2.500183, 2.950448, 2.058811], [2.50129, 2.968744, 10.198999], [2.499062, 2.983727, 18.34761], [1.275841, 1.622639, 4.366994], [1.270552, 1.648515, 12.505544], [1.277812, 1.655996, 20.654957], [4.157433, 1.293122, 3.788369], [4.152694, 1.308004, 11.930381], [4.166136, 1.346982, 20.076756], [1.610967, 4.508551, 4.373892], [1.615635, 4.533081, 12.515461], [1.591384, 4.538354, 20.662358], [4.490113, 4.178783, 3.795649], [4.497777, 4.192569, 11.940298], [4.472581, 4.236107, 20.081511], [5.437871, 5.774811, 6.096915], [5.436411, 0.022111, 14.241807], [3.266743, 2.852404, 6.102171], [3.267039, 2.87234, 14.246843], [3.252724, 2.906979, 22.399338], [-0.009721, 0.002939, 0.008943], [5.771443, 0.022695, 8.148614], [5.769771, 0.046153, 16.298609], [2.884943, 2.909195, 8.148614], [2.882117, 2.932609, 16.297275], [5.771221, 0.013729, 4.079629], [5.770665, 0.034042, 12.222921], [5.765266, 0.056318, 20.375611], [2.882729, 2.899918, 4.080324], [2.884165, 2.920542, 12.222921], [2.878321, 2.941753, 20.370965], [2.928979, 5.699946, 2.054916], [2.92907, 5.720625, 10.190493], [2.928783, 5.749744, 18.339302], [5.729763, 2.833818, 2.054527], [5.735256, 2.851523, 10.194472], [5.727509, 2.876729, 18.345924], [2.83917, 0.098174, 6.107449], [2.839259, 0.12046, 14.255349], [0.034887, 2.966139, 6.105245], [0.033073, 2.989562, 14.251371], [0.042162, 3.009906, 22.404013], [1.310827, 1.628163, 24.128768], [1.331626, 1.611076, 32.224227], [1.330648, 1.610608, 40.324178], [4.203686, 1.385143, 24.731282], [4.218126, 1.400246, 32.84437], [4.21603, 1.398938, 40.940874], [4.198202, 1.340026, 0.27981], [1.566274, 4.515068, 24.12852], [1.54631, 4.497576, 32.224227], [1.545682, 4.497616, 40.32503], [4.449008, 4.268245, 24.725109], [4.43281, 4.286746, 32.84437], [4.432608, 4.285567, 40.941886], [4.430425, 4.214226, 0.280535], [0.367358, 0.089992, 26.455663], [0.374332, 0.087502, 34.55942], [0.369324, 0.086321, 42.655929], [2.510282, 2.971082, 26.455376], [2.503604, 2.974002, 34.55942], [2.503175, 2.979161, 42.65702], [1.327444, 1.613464, 28.788314], [1.331626, 1.611076, 36.894614], [1.305264, 1.634709, 44.986769], [4.212273, 1.393467, 28.174507], [4.218126, 1.400246, 36.27447], [4.188398, 1.374226, 44.378113], [1.550501, 4.500701, 28.787108], [1.54631, 4.497576, 36.894614], [1.571616, 4.523329, 44.987315], [4.437485, 4.28054, 28.173277], [4.43281, 4.286746, 36.27447], [4.456377, 4.258626, 44.380782], [5.396347, 0.033599, 22.401197], [5.392645, 5.809282, 30.508299], [5.390104, 5.81032, 38.609664], [5.425542, 5.822711, 46.694691], [3.257868, 2.923083, 30.508145], [3.260832, 2.92382, 38.609664], [3.261752, 2.915657, 46.700635], [5.770045, 0.060569, 24.429686], [5.768718, 0.062411, 32.534298], [5.767074, 0.06224, 40.63222], [2.878167, 2.947886, 24.429064], [2.882218, 2.948911, 32.534298], [2.881403, 2.94877, 40.633137], [2.883663, 2.889441, 0.010799], [5.767105, 0.060995, 28.482037], [5.768718, 0.062411, 36.584542], [5.766384, 0.061105, 44.676232], [2.88316, 2.948085, 28.481825], [2.882218, 2.948911, 36.584542], [2.879975, 2.948367, 44.68143], [2.942783, 5.776477, 26.454227], [2.947356, 5.77841, 34.55942], [2.942168, 5.772631, 42.655252], [5.706201, 2.884575, 26.45309], [5.70358, 2.89191, 34.55942], [5.705344, 2.890001, 42.655185], [2.826948, 0.127449, 22.400773], [2.816674, 0.118986, 30.507086], [2.81708, 0.119412, 38.609664], [2.823174, 0.12508, 46.70746], [0.060826, 3.005047, 30.507759], [0.060856, 3.005912, 38.609664], [0.042604, 2.998033, 46.703469]]}}, "run_times": ["r²SCAN relaxation of a strained layer in the DFT code, 4 runs (20 atoms): 46 to 73 s each on 16 vCPUs (AMD EPYC, Intel Xeon).", "r²SCAN bands and permittivity of a strained layer in the DFT code, 2 runs (20 atoms): 116 to 235 s each on 16 vCPUs (AMD EPYC, Intel Xeon).", "r²SCAN, HSE06, dielectric-dependent hybrid and spin–orbit levels of a strained layer in the DFT code, 2 runs (20 atoms): 220 to 293 s each on 16 vCPUs (Intel Xeon).", "r²SCAN relaxation of the superlattice (120 atoms): 254 s on 16 vCPUs (Intel Xeon)."]}